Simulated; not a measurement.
{"formula": "C12H10N4O2", "space_group": "C2/c", "property": "effective masses", "method": {"name": "r²SCAN+rVV10 without spin–orbit coupling or phonons, as the bare bands' conductivity masses, averaged over each edge's carriers at 300 K", "program": "The DFT code and BoltzTraP2 26.3.1"}, "notes": ["A carrier's mass is the harmonic mean over directions.", "The distance to the next band is the least at one k-point, among the states within 0.1 eV of the edge.", "Coordinates of k are in the reciprocal axes of the conventional cell.", "The remaining notes are on the crystal's structure and ground state.", "In a crystal of molecules, the gap in r²SCAN+rVV10 was typically 35 to 45% narrower than by G₀W₀ in our tests."], "caution": "Some of these results are doubtful; see the notes after them.", "structure": {"cell": {"a": 13.051, "b": 11.072, "c": 7.166, "beta": 95.58}, "sites": [["C", "8f", 0.0905, 0.1322, 0.0177], ["C", "8f", 0.1101, 0.3948, 0.7116], ["C", "8f", 0.1254, 0.2231, 0.1413], ["C", "8f", 0.1559, 0.0361, 0.9897], ["C", "8f", 0.2166, 0.3847, 0.8061], ["C", "8f", 0.2236, 0.2143, 0.2338], ["H", "8f", 0.0144, 0.1373, 0.9431], ["H", "8f", 0.0797, 0.4622, 0.3859], ["H", "8f", 0.0768, 0.2999, 0.1629], ["H", "8f", 0.1308, 0.0369, 0.3951], ["H", "8f", 0.2459, 0.2176, 0.6675], ["O", "8f", 0.0771, 0.327, 0.5841], ["N", "8f", 0.0522, 0.4856, 0.7754], ["N", "8f", 0.2486, 0.4723, 0.9265]], "relaxed_in": "r²SCAN+rVV10", "starting_structure": "a measured one from the Crystallography Open Database"}, "values": {"electron_mass_mₑ": 5.0, "electron_masses_by_direction_mₑ": {"at 6° from [101]": 2.5, "at 27° from [10−1]": 6.2, "along b": 26}, "electron_density_of_states_mass_mₑ": 6.6, "effective_density_of_conduction_states_at_300_K_per_cm3": 4.3e+20, "conduction_bottom_at": "near k = (0.66, 0, −0.02)", "distance_to_the_next_conduction_band_eV": 0.04, "hole_mass_mₑ": 8.0, "hole_masses_by_direction_mₑ": {"normal to the bc plane": 5.6, "along b": 5.9, "along c": 42}, "hole_density_of_states_mass_mₑ": 11, "effective_density_of_valence_states_at_300_K_per_cm3": 9.1e+20, "valence_top_at": "zone-boundary point k = (1, 0, 0)", "distance_to_the_next_valence_band_eV": 0.0}, "ground_state": {"method": "r²SCAN+rVV10", "program": "dft", "energy_above_hull_meV_per_atom": 240, "magnetic_order": "none"}, "notes_on_the_results": {"notes": ["HSE06 puts the valence top at zone-boundary point k = (1, 0, −0.5), so the holes' masses may differ from these.", "The remaining notes are on the crystal's structure and ground state.", "Its volume ends 7% smaller than in the measured structure from which it began. The calculation leaves out thermal and zero-point expansion."], "on_the_method": {"known_error": "We have no test on crystals of molecules or on bands as narrow as its electrons' and holes', whose masses depend strongly on the functional, and whose real carriers often hop as small polarons."}}, "run_times": {"this_property": ["r²SCAN+rVV10 single point with band energies, 6 runs (56 atoms, 24 k-points): from 8 s (bands at 2 k-points) to 2.3 min (bands at 320 k-points) on 16 vCPUs (Intel Xeon), summing to 5.5 min.", "BoltzTraP2, band interpolation and Boltzmann transport (56 atoms, 10 bands, 456 irreducible k-points): 4 s on 4 vCPUs (Intel Xeon).", "Together these used 89 vCPU-minutes."]}}